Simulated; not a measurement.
{"formula": "Rb5GdO4", "space_group": "Pmmn", "property": "Mössbauer parameters", "of": {"nucleus": "155Gd"}, "method": {"name": "r²SCAN+rVV10", "program": "dft", "known_error": "In our tests its isomer shifts missed 17 measured ones by 0.02 mm/s on average, of a range of 0.7."}, "notes": ["The parameters are for atoms at rest. Velocities are for the γ ray of 86.5 keV. The coupling is eQVzz, for the ground level's tabulated quadrupole moment Q of +1270 mb (Stone, IAEA, INDC(NDS)-0833, 2021).", "The isomer shift is against a source in SmPd₃, from the density at the nucleus by a straight line that is fitted to the measured shifts of 17 sites. Thirteen of those sites are in closely related silicides, and none is in an oxide. In our tests on three metals, Vzz was 0.4 to 1.6 times the measured one.", "Spin–orbit coupling is left out, which can move the gradients at and beside Gd. In our tests it moved some heavy elements' by next to nothing, and Bi's in Bi₂Se₃ by over half.", "The gradients are those of the magnetic state, whose order, uneven filling of the orbitals or slight distortion can give a site a gradient or an asymmetry that the structure's symmetry forbids.", "The remaining notes are on the crystal's structure and ground state.", "The gap in r²SCAN+rVV10 is typically 20 to 30% too narrow, by our tests.", "r²SCAN+rVV10 can choose the wrong magnetic order, or give one to a crystal that really has none."], "caution": "The crystal's structure or ground state is in some doubt; see the notes after the results.", "values": {"sites": {"Gd": {"isomer_shift_mm_per_s": 0.34, "quadrupole_coupling_mm_per_s": 4.36, "Vzz_1e21_V_per_m2": 9.91, "asymmetry": 0.37, "Vzz_axis": "along c"}}}, "structure": {"origin_choice": 2, "cell": {"a": 8.462, "b": 8.958, "c": 6.551}, "sites": [["Rb", "2a", 0.25, 0.25, 0.1667], ["Rb", "8g", 0.0148, 0.5609, 0.2599], ["Gd", "2b", 0.25, 0.75, 0.7848], ["O", "4e", 0.25, 0.5429, 0.9642], ["O", "4f", 0.5302, 0.25, 0.3901]], "relaxed_in": "r²SCAN+rVV10", "starting_structure": "a guess, made by putting other elements into another crystal's structure, and relaxing or resizing it with learned potentials"}, "ground_state": {"method": "r²SCAN+rVV10", "program": "dft", "energy_above_hull_meV_per_atom": 22, "magnetic_order": "ferromagnetic", "kind_of_order_is_decided_in_this_method": false}, "notes_on_the_results": {"notes": ["No hyperfine field is given, since in our tests at Eu and Gd its contact part was 3 to 8 times the whole measured field.", "The remaining notes are on the crystal's structure and ground state.", "The magnetic order is undecided, since the lowest states are too close to rank with confidence."]}, "run_times": {"this_property": ["r²SCAN+rVV10 single point with electric field gradients (20 atoms, 72 k-points, spin-polarised): 50 s on 16 vCPUs (Intel Xeon)."]}}